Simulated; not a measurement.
{"formula": "Ba2V3HP6O22", "space_group": "P-1", "property": "electric field gradients and quadrupole couplings", "method": {"name": "r²SCAN+U (U = 1 eV on V)", "program": "dft", "known_error": "In our tests on 74 crystals, none a known magnet or with a U, 83 quadrupole couplings lay typically 10% from the measured ones, but small ones can be far off, and in four salts with nearly degenerate d orbitals Fe's Mössbauer splittings were mostly 1.6 to 3 times too large."}, "notes": ["The gradients are for atoms at rest. Vzz is the tensor's principal value of largest size. A coupling is the size of eQVzz/h, for the isotope's tabulated quadrupole moment Q (Stone, IAEA, INDC(NDS)-0833, 2021). A site's number counts its element's sites in the structure's order.", "The gradients are those of the magnetic state, whose order, uneven filling of the orbitals or slight distortion can give a site a gradient or an asymmetry that the structure's symmetry forbids. Where it makes a site's atoms differ, the largest is given. An NQR line leaves out the hyperfine field of that order, which would split it.", "Our tests had no ²H. Where water or a CH₃, NH₃ or NH₄ group turns, a measured coupling is an average, and can be far smaller.", "The remaining notes are on the crystal's structure and ground state.", "In our tests on oxides, the gap in r²SCAN with a U missed measured ones by 0.5 eV on average, and was about as often too wide as too narrow.", "r²SCAN+U can choose the wrong magnetic order, or give one to a crystal that really has none."], "caution": "Some of these results are doubtful; see the notes after them.", "structure": {"cell": {"a": 4.846, "b": 7.946, "c": 11.333, "alpha": 88.58, "beta": 89.42, "gamma": 87.16}, "sites": [["Ba", "2i", 0.2688, 0.9942, 0.3229], ["V", "1a", 0, 0, 0], ["V", "2i", 0.2815, 0.5051, 0.297], ["H", "1h", 0.5, 0.5, 0.5], ["P", "2i", 0.1813, 0.7052, 0.5507], ["P", "2i", 0.234, 0.3031, 0.8424], ["P", "2i", 0.4747, 0.2427, 0.0746], ["O", "2i", 0.0134, 0.436, 0.8102], ["O", "2i", 0.0799, 0.3194, 0.3743], ["O", "2i", 0.1349, 0.1235, 0.8465], ["O", "2i", 0.1313, 0.6811, 0.4188], ["O", "2i", 0.2319, 0.7981, 0.9652], ["O", "2i", 0.2718, 0.8838, 0.5702], ["O", "2i", 0.3067, 0.0845, 0.0922], ["O", "2i", 0.3247, 0.3532, 0.9718], ["O", "2i", 0.4095, 0.5659, 0.5863], ["O", "2i", 0.4628, 0.3403, 0.1862], ["O", "2i", 0.4901, 0.307, 0.7619]], "relaxed_in": "r²SCAN+U (U = 1 eV on V)", "starting_structure": "a calculated one from the Materials Project"}, "values": {"sites": {"Ba": {"Vzz_1e21_V_per_m2": 8.75, "asymmetry": 0.3, "isotope": "137Ba", "quadrupole_coupling_size_MHz": 50.0, "highest_NQR_line_MHz": 25.4}, "V1": {"Vzz_1e21_V_per_m2": -6.22, "asymmetry": 0.62, "Vzz_axis": "at 79° to its shortest bond (to O)", "isotope": "51V", "quadrupole_coupling_size_MHz": 7.82, "highest_NQR_line_MHz": 1.61}, "V2": {"Vzz_1e21_V_per_m2": -8.72, "asymmetry": 0.0, "Vzz_axis": "towards a neighbouring O", "isotope": "51V", "quadrupole_coupling_size_MHz": 11.0, "highest_NQR_line_MHz": 2.35}, "H": {"Vzz_1e21_V_per_m2": -0.56, "asymmetry": 0.89, "isotope": "2H", "quadrupole_coupling_size_MHz": 0.038, "highest_NQR_line_MHz": 0.037}, "P1": {"Vzz_1e21_V_per_m2": 2.83, "asymmetry": 0.33}, "P2": {"Vzz_1e21_V_per_m2": 4.77, "asymmetry": 0.17}, "P3": {"Vzz_1e21_V_per_m2": 4.98, "asymmetry": 0.5}, "O1": {"Vzz_1e21_V_per_m2": 9.57, "asymmetry": 0.12, "isotope": "17O", "quadrupole_coupling_size_MHz": 5.92, "highest_NQR_line_MHz": 1.77}, "O2": {"Vzz_1e21_V_per_m2": 8.98, "asymmetry": 0.15, "isotope": "17O", "quadrupole_coupling_size_MHz": 5.56, "highest_NQR_line_MHz": 1.66}, "O3": {"Vzz_1e21_V_per_m2": 8.71, "asymmetry": 0.49, "isotope": "17O", "quadrupole_coupling_size_MHz": 5.39, "highest_NQR_line_MHz": 1.55}, "O4": {"Vzz_1e21_V_per_m2": 8.96, "asymmetry": 0.3, "isotope": "17O", "quadrupole_coupling_size_MHz": 5.55, "highest_NQR_line_MHz": 1.64}, "O5": {"Vzz_1e21_V_per_m2": 9.28, "asymmetry": 0.06, "isotope": "17O", "quadrupole_coupling_size_MHz": 5.74, "highest_NQR_line_MHz": 1.72}, "O6": {"Vzz_1e21_V_per_m2": 7.88, "asymmetry": 0.15, "isotope": "17O", "quadrupole_coupling_size_MHz": 4.88, "highest_NQR_line_MHz": 1.46}, "O7": {"Vzz_1e21_V_per_m2": 8.83, "asymmetry": 0.35, "isotope": "17O", "quadrupole_coupling_size_MHz": 5.47, "highest_NQR_line_MHz": 1.6}, "O8": {"Vzz_1e21_V_per_m2": 13.5, "asymmetry": 0.47, "isotope": "17O", "quadrupole_coupling_size_MHz": 8.36, "highest_NQR_line_MHz": 2.41}, "O9": {"Vzz_1e21_V_per_m2": 9.43, "asymmetry": 0.81, "isotope": "17O", "quadrupole_coupling_size_MHz": 5.83, "highest_NQR_line_MHz": 1.59}, "O10": {"Vzz_1e21_V_per_m2": 9.73, "asymmetry": 0.28, "isotope": "17O", "quadrupole_coupling_size_MHz": 6.02, "highest_NQR_line_MHz": 1.78}, "O11": {"Vzz_1e21_V_per_m2": 8.89, "asymmetry": 0.16, "isotope": "17O", "quadrupole_coupling_size_MHz": 5.5, "highest_NQR_line_MHz": 1.64}}}, "ground_state": {"method": "r²SCAN+U", "program": "dft", "energy_above_hull_meV_per_atom": 0, "magnetic_order": "ferromagnetic", "kind_of_order_is_decided_in_this_method": false}, "notes_on_the_results": {"notes": ["By Löwdin's projections, V1's d orbitals hold 3.17 electrons, and dxy + dx²−y² − (dxz + dyz)/2 − dz² is −0.63, with z along the axis of Vzz; V2's d orbitals hold 3.15 electrons, and dxy + dx²−y² − (dxz + dyz)/2 − dz² is −0.66, with z along the axis of Vzz. These counts move charge from anions to cations, so they compare only between sites with like neighbours, and to about 0.03 electron. A positive imbalance makes Vzz more positive, but uneven p orbitals, which aren't counted, often outweigh it.", "Where the asymmetry is near 1, Vzz's sign and axis say little.", "The remaining notes are on the crystal's structure and ground state.", "The magnetic order is undecided, since the lowest states are too close to rank with confidence.", "The electrons with a U may settle in several states, and this is the lowest that a search found in this cell."]}, "run_times": {"this_property": ["r²SCAN+U single point with electric field gradients (34 atoms, 128 k-points, spin-polarised): 2.3 min on 16 vCPUs (AMD EPYC).", "r²SCAN+U single point (34 atoms, 128 k-points, spin-polarised): 2.4 min on 16 vCPUs (AMD EPYC).", "Together these used 74 vCPU-minutes."]}}